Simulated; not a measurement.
{"material": "amorphous In₅₆Ga₄₄ oxide", "family": "amorphous oxide semiconductors", "design": {"base": "In", "second": "Ga", "second_percent": 44, "third": null, "third_percent": 0, "fourth": null, "fourth_percent": 0}, "nominal_atomic_percent": {"Ga": 17.6, "In": 22.4, "O": 60.0}, "method": "One cell of this glass, which learned potentials quenched from the melt and DFT then relaxed. One cell's values scatter about the glass's. Springs kept the hot anions from pairing. So fast a quench leaves more disorder than a real glass has, and the composition may really crystallise or unmix. VASP then calculated the cells in r²SCAN+rVV10 at one k-point, without spin. A cell counts as relaxed if no force is over 0.15 eV/Å. A learned potential proposes how the ions follow a strain or a field, and directions in which it slides are pinned. That can leave one cell's modulus a fifth too high. The moduli are Voigt's averages, an upper bound. Neighbours are counted within 1.32 times the cation's usual distance to its three nearest anions, and their means are over the cations. The mean bond length averages each kind of bond's median. The formation energy is from the elements' crystals and molecules, whose runs had their own cutoff and k-meshes, with no correction. The electrons' responses are plain r²SCAN's. ε∞ is from our DFT code, by perturbation theory on a 3×3×3 mesh, with the cells as VASP had relaxed them. The ions' part of κ is VASP's, with Born charges from a finite field at one k-point. The spectrum is VASP's, of independent electrons on a 3×3×3 mesh, with the empty bands raised by HSE06's shift. Tauc's line is fitted where α is 30,000 to 200,000 per cm, and no gap is given where it ends well below the cells' lowest transitions. The index is at 633 nm, from our DFT code's ε∞, with that spectrum's dispersion.", "check_against_measurements": {"summary": "Against measurements on dense films and bulk glasses of oxides and oxynitrides, this method's mean error, and its root-mean-square error in a change, were: density 1% low and 5% (45 cases); Young's modulus 18% low and 21% (29 cases); index 1% high and 3% (34 cases); dielectric constant κ 3% low and 37% (76 cases); Tauc gap 13% low and 23% (31 cases, and 1 with no value). Over amorphous materials of all sorts, they were 1% high and 2% for 50 bond lengths, and 1% high and 13% for 53 coordination numbers. No formation energy or thermal conductivity was compared. Those cases had ε∞ from VASP's finite field at one k-point, so the index and κ with our DFT code's ε∞ haven't been compared with measurements.", "properties": {"density": {"bar": "met", "least_change_taken_as_resolved": "12%"}, "Young's modulus": {"bar": "missed, with an error in a change of 21% (23% among films), against a bar of 11% and 64% for predicting no change", "least_change_taken_as_resolved": "26%"}, "refractive index": {"bar": "missed, with an error in a change of 4.1% among films, against a bar of 3.5% and 19% for predicting no change", "least_change_taken_as_resolved": "7%"}, "dielectric constant κ": {"bar": "missed, with an error in a change of 37% (45% among films), against a bar of 15% and 90% for predicting no change", "least_change_taken_as_resolved": "57%"}, "mean bond length": {"bar": "missed, with an error in a change of 2.7% among films, against a bar of 2% and 22% for predicting no change", "least_change_taken_as_resolved": "4%"}, "mean coordination number": {"bar": "missed, with an error in a change of 13% (15% among films), against a bar of 10% and 69% for predicting no change", "least_change_taken_as_resolved": "17%"}}}, "atoms_in_the_cell": {"Ga": 17, "In": 23, "O": 60}, "density_g_per_cm3": 6.458, "youngs_modulus_gpa": 118.153, "mean_coordination": 5.425, "mean_bond_length_angstrom": 2.078, "formation_energy_ev_per_atom": -1.889, "static_dielectric_constant": 18.541, "refractive_index": 2.107, "bulk_modulus_gpa": 106.541, "shear_modulus_gpa": 44.919, "electronic_dielectric_constant": 4.234, "hse06_gap_between_levels_at_gamma_ev": 2.564, "failures": [], "structure_from_the_learned_potential": {"cubic_cell_side_angstrom": 10.739, "positions_angstrom": {"Ga": [[5.322, 9.813, 2.896], [0.576, 4.39, 5.171], [0.767, 1.428, 6.133], [5.665, 1.973, 3.914], [10.235, 7.283, 5.411], [2.04, 9.605, 7.148], [8.655, 2.939, 6.009], [1.075, 3.837, 8.371], [3.58, 1.076, 1.106], [0.353, 9.623, 3.934], [4.347, 3.853, 8.132], [2.973, 7.518, 4.156], [10.397, 7.016, 8.507], [7.658, 0.804, 9.665], [6.181, 9.314, 0.301], [5.029, 4.743, 4.886], [2.144, 6.672, 7.241]], "In": [[4.903, 6.503, 1.914], [6.065, 1.181, 6.846], [8.265, 1.176, 1.965], [2.602, 8.922, 0.881], [10.233, 3.996, 0.438], [8.413, 0.058, 5.146], [7.866, 8.81, 8.267], [0.64, 6.606, 2.202], [0.554, 1.473, 2.524], [2.737, 5.453, 10.3], [7.71, 3.794, 8.923], [0.441, 0.814, 9.548], [7.474, 6.117, 6.071], [4.145, 0.474, 9.125], [5.3, 6.67, 9.109], [3.029, 0.399, 4.317], [7.856, 8.182, 3.512], [9.744, 9.339, 0.365], [2.82, 3.992, 2.641], [5.904, 3.467, 0.739], [8.22, 6.569, 0.511], [8.338, 4.493, 3.175], [5.168, 8.723, 6.123]], "O": [[4.501, 0.846, 2.762], [9.596, 5.508, 1.828], [6.779, 5.355, 1.547], [4.18, 6.037, 3.898], [2.815, 7.365, 2.299], [10.456, 0.518, 0.711], [6.353, 7.412, 7.515], [9.211, 7.345, 7.087], [8.348, 4.416, 7.057], [4.097, 9.16, 4.162], [3.12, 7.679, 6.013], [3.852, 9.774, 7.539], [2.757, 3.643, 9.115], [5.131, 4.626, 6.679], [4.782, 1.834, 10.723], [0.717, 6.014, 6.148], [6.159, 10.332, 9.319], [4.131, 4.636, 1.146], [9.157, 10.464, 9.135], [4.34, 3.302, 3.969], [9.007, 8.079, 1.83], [4.514, 9.878, 0.997], [6.814, 2.601, 2.563], [5.72, 4.524, 9.4], [4.491, 2.029, 7.826], [1.331, 4.96, 0.951], [4.868, 0.818, 5.218], [1.394, 10.225, 5.487], [9.532, 9.007, 4.897], [7.545, 1.89, 8.096], [2.487, 0.104, 10.432], [0.88, 5.663, 8.779], [7.698, 2.417, 10.681], [6.107, 8.254, 2.077], [6.464, 7.631, 4.917], [3.476, 6.002, 8.31], [1.416, 0.587, 7.756], [1.706, 10.269, 2.735], [7.253, 1.95, 5.206], [9.659, 2.795, 2.054], [1.516, 1.91, 4.458], [1.018, 3.295, 6.634], [9.771, 0.285, 3.396], [0.757, 8.1, 0.604], [8.926, 5.099, 9.923], [7.067, 10.353, 3.456], [9.673, 3.723, 4.683], [8.925, 6.431, 4.416], [7.027, 10.004, 6.622], [1.391, 4.997, 3.671], [6.761, 7.779, 10.18], [10.713, 2.847, 9.456], [9.281, 7.821, 9.688], [2.257, 2.251, 1.65], [1.162, 8.165, 7.926], [7.683, 10.419, 0.642], [0.889, 7.785, 4.047], [9.672, 1.362, 6.264], [6.84, 4.724, 4.587], [3.977, 7.173, 10.703]]}}, "structure_relaxed_by_dft": {"cubic_cell_side_angstrom": 10.716, "positions_angstrom": {"Ga": [[5.312, 9.78, 2.882], [0.569, 4.358, 5.161], [0.793, 1.41, 6.122], [5.66, 1.955, 3.922], [10.203, 7.252, 5.413], [2.055, 9.546, 7.122], [8.635, 2.915, 6.037], [1.081, 3.805, 8.368], [3.564, 1.068, 1.104], [0.349, 9.598, 3.918], [4.332, 3.875, 8.12], [2.939, 7.5, 4.148], [10.345, 6.96, 8.527], [7.675, 0.828, 9.622], [6.174, 9.32, 0.273], [5.015, 4.724, 4.879], [2.123, 6.641, 7.244]], "In": [[4.886, 6.492, 1.911], [6.062, 1.16, 6.849], [8.24, 1.177, 1.964], [2.601, 8.88, 0.841], [10.192, 3.982, 0.428], [8.408, 0.055, 5.13], [7.867, 8.797, 8.227], [0.602, 6.596, 2.194], [0.552, 1.477, 2.509], [2.713, 5.438, 10.299], [7.703, 3.821, 8.903], [0.439, 0.806, 9.513], [7.432, 6.096, 6.062], [4.113, 0.503, 9.096], [5.279, 6.668, 9.08], [3.027, 0.401, 4.3], [7.842, 8.154, 3.507], [9.742, 9.331, 0.38], [2.799, 3.986, 2.655], [5.884, 3.471, 0.737], [8.191, 6.575, 0.513], [8.324, 4.46, 3.17], [5.157, 8.719, 6.106]], "O": [[4.491, 0.842, 2.758], [9.547, 5.491, 1.81], [6.757, 5.351, 1.535], [4.142, 6.011, 3.899], [2.805, 7.345, 2.276], [10.426, 0.544, 0.709], [6.331, 7.413, 7.495], [9.174, 7.317, 7.087], [8.35, 4.434, 7.043], [4.076, 9.13, 4.146], [3.079, 7.698, 6.022], [3.867, 9.741, 7.551], [2.754, 3.603, 9.139], [5.174, 4.635, 6.676], [4.786, 1.826, 10.703], [0.703, 5.983, 6.154], [6.161, 10.352, 9.27], [4.11, 4.63, 1.154], [9.172, 10.461, 9.088], [4.309, 3.268, 3.989], [9.037, 8.068, 1.855], [4.507, 9.853, 0.986], [6.788, 2.6, 2.551], [5.713, 4.534, 9.398], [4.5, 2.051, 7.807], [1.305, 4.94, 0.963], [4.86, 0.774, 5.227], [1.392, 10.207, 5.471], [9.509, 8.978, 4.902], [7.566, 1.927, 8.045], [2.469, 0.097, 10.409], [0.888, 5.633, 8.793], [7.696, 2.442, 10.648], [6.115, 8.224, 2.065], [6.441, 7.617, 4.902], [3.48, 5.937, 8.275], [1.465, 0.58, 7.746], [1.705, 10.25, 2.712], [7.237, 1.938, 5.198], [9.628, 2.796, 2.062], [1.523, 1.924, 4.429], [1.055, 3.275, 6.624], [9.752, 0.284, 3.39], [0.752, 8.066, 0.574], [8.936, 5.143, 9.865], [7.056, 10.346, 3.436], [9.644, 3.683, 4.68], [8.903, 6.401, 4.399], [7.031, 9.977, 6.599], [1.37, 5.009, 3.667], [6.731, 7.768, 10.148], [10.645, 2.83, 9.419], [9.241, 7.837, 9.683], [2.247, 2.261, 1.63], [1.141, 8.136, 7.936], [7.689, 10.401, 0.625], [0.892, 7.761, 4.044], [9.671, 1.337, 6.26], [6.822, 4.708, 4.56], [3.939, 7.179, 10.654]]}}, "run_times": ["r²SCAN response to a field in our DFT code, 4 runs (100 atoms): 26 to 31 s each on one H100."]}